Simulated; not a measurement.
{"formula": "BaMn2Sb2", "space_group": "I4/mmm", "property": "relaxed structure and ground state", "method": {"name": "r²SCAN+D3", "program": "dft", "in_general": "The crystal is relaxed with density functional theory in a plane-wave PAW code, using r²SCAN+D3, with spin. That is r²SCAN, a meta-GGA functional, with the D3(BJ) correction for dispersion forces. DFT starts from a learned potential's guess (PET-MAD or PET-OMat) where that lies near the starting structure, and from the starting structure too where the guess goes far. A few collinear magnetic orders are tried wherever a moment survives, and the relaxation keeps the starting symmetry unless such an order lowers it. All this is at 0 K, for perfectly ordered crystals, without zero-point energy, spin–orbit coupling or a Hubbard U. D3 adds an attraction between pairs of atoms, whose strength goes by their elements and their numbers of neighbours. It is used with Becke–Johnson damping and without its three-body term. D4 has one, but its pair terms differ too, since they depend on charges and have other fitted numbers. In the binding between layers, chains or molecules, that difference outweighed the triples in about half of 38 crystals that we compared. For some elements the pairs' strength can change abruptly with the number of neighbours, which put steps of up to 75 meV per atom in the energies of their measured crystals as we scaled the cells. Such steps turned up with Cr, Mn, Fe, Co, Ni, Ge, Mo, Tc, Ru, Pd, In, Sn, W, Re, Tl and Pb, though seldom with some of them."}, "notes": ["The dispersion term of r²SCAN+D3 can change abruptly with an atom's number of neighbours. As we scaled measured crystals' cells, this put steps of up to 75 meV per atom in the energies of some with Mn. We didn't check this crystal or its elements' references for such a step. One could make its cell and energy wrong."], "caution": "Some of these results are doubtful; see the notes after them.", "values": {"volume_Å3_per_atom": 27.41, "density_g_per_cm3": 5.95, "formation_energy_eV_per_atom": -0.788, "band_gap_eV": 0.47, "least_direct_gap_eV": 0.72, "magnetic_order": "antiferromagnetic", "net_spin_moment_μB_per_formula_unit": 0.0, "largest_atomic_spin_moment_μB": 4.12}, "structure": {"cell": {"a": 4.386, "c": 14.247}, "sites": [["Ba", "2a", 0, 0, 0], ["Mn", "4d", 0, 0.5, 0.25], ["Sb", "4e", 0, 0, 0.3644]], "relaxed_in": "r²SCAN+D3", "starting_structure": "a calculated one from the Materials Project", "before_relaxation": {"space_group": "I4/mmm", "cell": {"a": 4.53, "c": 12.944}, "sites": [["Ba", "2a", 0, 0, 0], ["Mn", "4d", 0, 0.5, 0.25], ["Sb", "4e", 0, 0, 0.3638]]}}, "notes_on_the_results": {"notes": ["Relaxed BaMn₂Sb₂: space group I4/mmm, 5 atoms in the primitive cell, 27.41 Å³ per atom, 5.95 g/cm³", "Neighbours: Ba has 8 Sb at 3.65 Å. Mn has 4 Sb at 2.73 Å and 4 Mn at 3.10 Å. Sb has 4 Mn at 2.73 Å and 4 Ba at 3.65 Å. The shortest Sb–Sb distance is 3.86 Å.", "Formation energy: −0.788 eV per atom, from bcc Ba (space group Im-3m), antiferromagnetic δ-Mn (space group Im-3m, not its usual form) and rhombohedral Sb (space group R-3m).", "D3's coefficients for Mn aren't steady in this crystal. As its lengths go from 85% to 102%, their change moves D3's energy by 63 meV per atom, by the program s-dftd3. In our tests of HSE06+D3, crystals in which it moved by over 8 meV per atom typically came out 2% larger in volume than in r²SCAN+rVV10, and others 3% smaller. So this cell and its energy may be false.", "Magnetism: antiferromagnetic, with no net moment. Spins are opposed in all of the Mn–Mn pairs at 3.10 Å and in none at 4.39 Å. The spins form alternating (101) layers, 2.1 Å apart. The moments within atomic spheres, whose radii are about 0.4 of each atom's shortest bond and so grow with it, are Mn ±4.12 μB.", "This is the lowest state found from 12 collinear starts. On the structure relaxed from parallel spins, rougher runs with fewer k-points give the states these energies in meV per Mn, by the share of Mn–Mn pairs that are opposed: this order (all at 3.16 Å and all at 6.98 Å), −291; all at 3.16 Å and none at 6.98 Å, −273; half at 3.16 Å and all at 6.98 Å, −224; half at 3.16 Å and none at 6.98 Å, −213; parallel, 0. With each relaxed and with the full k-points, this state lies 317 meV per Mn below parallel spins. The list leaves out further states, from −187 up. In the list, the states at −213 and 0 are metals.", "Band gap (r²SCAN+D3): 0.47 eV, indirect, from a point near k = (0.03, 0.03, 0) to a point near k = (0, 0, 0.58). At their nearest, the two edges' k-points lie 0.27 Å⁻¹ apart. The least direct gap is 0.72 eV, at a point near k = (0, 0, 0.15). Here k is in the reciprocal axes of the conventional cell."], "on_the_method": {"caveats": ["D3's coefficients for Mn aren't steady in this crystal. As its lengths go from 85% to 102%, their change moves D3's energy by 63 meV per atom, by the program s-dftd3. In our tests of HSE06+D3, crystals in which it moved by over 8 meV per atom typically came out 2% larger in volume than in r²SCAN+rVV10, and others 3% smaller. So this cell and its energy may be false.", "D3's coefficients change steeply with this crystal's size, which may have given it a false cell, energy, modulus or magnetic order."]}}, "run_times": {"this_calculation": ["r²SCAN+D3 single point, 17 runs (spin-polarised): from 5 s (5 atoms, 75 k-points) to 23 s (10 atoms, 128 k-points, light settings) on 4 vCPUs, summing to 3.5 min.", "r²SCAN+D3 single point (10 atoms, 144 k-points, spin-polarised, light settings): 5 s on 16 vCPUs (AMD EPYC).", "r²SCAN+D3 relaxation, 3 runs (5 atoms, spin-polarised): from 25 s (147 k-points, 5 steps) to 39 s (256 k-points, 7 steps) on 4 vCPUs (Intel Xeon), summing to 90 s.", "r²SCAN+D3 single point with band energies, 3 runs (5 atoms, 288 k-points, spin-polarised): from 26 s (bands at 10 k-points) to 31 s (bands at 14 k-points) on 4 vCPUs, summing to 86 s.", "s-dftd3, D3 dispersion energies at several volumes (5 atoms): 2 s on 4 vCPUs (AMD EPYC).", "Together these used 27 vCPU-minutes."]}}